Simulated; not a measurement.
{"formula": "PtAlSi", "space_group": "F-43m", "property": "optical response and colour of a metal", "method": {"name": "r²SCAN", "program": "dft", "known_error": "In our tests on 21 metals, its reflectance near 633 nm missed the measured one by 4 percentage points in the median, but by 19 to 28 in copper, TiN and AuAl₂, and in an earlier test by 38 in VN."}, "notes": ["The spectrum is that of independent particles, without local fields or spin–orbit coupling. The free electrons' damping isn't calculated, but taken as 0.1 eV. The transitions between bands are smeared by 0.1 eV, and their lifetimes, which would smooth peaks and dips, are left out.", "A reflectance is a flat surface's at normal incidence, and the colour is that of its mirror reflection in daylight. They and ε are means over polarisations. The film is free-standing and has that mean ε, and the sunlight is AM1.5G. The sphere is far smaller than the wavelength, and a value for a range is a mean over photon energy. The dip is the lowest clear local minimum from 390 to 750 nm, and its place is only rough.", "The lowest plasmon is taken as the first energy at which ε₁ rises through zero with an ε₂ under 2, or under 5 if that zero is sharp. The strongest peak of energy loss can lie far higher."], "values": {"unscreened_plasma_energy_of_free_electrons_eV": 7.27, "lowest_plasmon_eV": 2.33, "interband_onset_eV": null, "width_of_clear_window_above_plasmon_eV": 0.0, "reflectance_percent": {"450 nm": 23, "550 nm": 34, "633 nm": 77, "650 nm": 80}, "permittivity_at_633_nm": {"ε1": -5.8, "ε2": 2.3}, "dip_in_reflectance": {"wavelength_nm": 500, "reflectance_percent": 14}, "interband_ε2": {"0.5 eV": 30, "0.75 eV": 19, "1 eV": 6.5, "1.25 eV": 3.5, "1.5 eV": 2.3, "2 eV": 1.6, "3 eV": 5.9, "5 eV": 13}, "plasmonic_quality_−ε1/ε2_at_633_nm": 2.5, "colour_CIELAB": {"L*": 70, "a*": 33, "b*": 27, "C*": 43}, "sunlight_absorbed_by_an_opaque_piece_percent": 31, "daylight_through_a_10_nm_film_percent": 75, "absorption_of_a_small_sphere_in_water_um2_per_um3": {"400 to 700 nm": 32, "700 to 1350 nm": 2.6}, "mean_interband_ε2_from_800_to_2500_nm": 11}, "structure": {"cell": {"a": 5.799}, "sites": [["Pt", "4a", 0, 0, 0], ["Al", "4c", 0.25, 0.25, 0.25], ["Si", "4d", 0.75, 0.75, 0.75]], "relaxed_in": "r²SCAN", "starting_structure": "a calculated one from the Alexandria database"}, "ground_state": {"method": "r²SCAN", "program": "dft", "energy_above_hull_meV_per_atom": 0, "magnetic_order": "none"}, "notes_on_the_results": {"notes": ["With the transitions between bands, the lowest plasmon lies at 2.33 eV, where the mean ε₁ rises through zero and ε₂, with the free electrons' part, is 2.5. With such a loss a zero counts only if its width is under a fifth of its energy, and this one's width is 0.39 eV.", "Up to 8 eV, the mean ε₂ of the transitions between bands has a local peak of 13 at 5.0 eV. It is already over 1 at 0.3 eV, the lowest energy that is looked at, so no onset is given. It is over 1 at the plasmon, so no clear window, in which it would stay under 1, opens there.", "Between 0.5 and 5 eV, a small sphere of it in water absorbs with its most prominent peak at 2.08 eV, where its cross-section for each volume is 97 μm² per μm³ and ε is −3.6 + 2.3i. The sphere's plasmon needs ε₁ near −3.5 and a small ε₂."]}, "run_times": {"this_property": ["r²SCAN single point with independent-particle optics (3 atoms, 11×11×11 k-mesh, 34 bands, k·p interpolation between the k-points): 17 s on 4 vCPUs (AMD EPYC)."]}}